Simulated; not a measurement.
{"material": "amorphous Hf₆₃Lu₁₉Zr₁₀Ta₈ oxide", "family": "amorphous high-κ oxides", "design": {"base": "Hf", "second": "Lu", "second_percent": 19, "third": "Ta", "third_percent": 8, "fourth": "Zr", "fourth_percent": 10, "nitrogen": 0}, "nominal_atomic_percent": {"Hf": 21.39, "Lu": 6.45, "O": 66.04, "Ta": 2.72, "Zr": 3.4}, "method": "One cell of this glass, which learned potentials quenched from the melt and DFT then relaxed. One cell's values scatter about the glass's. Springs kept the hot anions from pairing. So fast a quench leaves more disorder than a real glass has, and the composition may really crystallise or unmix. VASP then calculated the cells in r²SCAN+rVV10 at one k-point, without spin. A cell counts as relaxed if no force is over 0.15 eV/Å. A learned potential proposes how the ions follow a strain or a field, and directions in which it slides are pinned. That can leave one cell's modulus a fifth too high. The moduli are Voigt's averages, an upper bound. Neighbours are counted within 1.32 times the cation's usual distance to its three nearest anions, and their means are over the cations. The mean bond length averages each kind of bond's median. The formation energy is from the elements' crystals and molecules, whose runs had their own cutoff and k-meshes, with no correction. The electrons' responses are plain r²SCAN's. The spectrum is of independent electrons on a finer mesh, with the empty bands raised by HSE06's shift. Tauc's line is fitted where α is 30,000 to 200,000 per cm, and no gap is given where it ends well below the cells' lowest transitions. The index is at 633 nm, from ε∞ in a finite field, with that spectrum's dispersion.", "check_against_measurements": {"summary": "Against measurements on dense films and bulk glasses of oxides and oxynitrides, this method's mean error, and its root-mean-square error in a change, were: density 1% low and 5% (45 cases); Young's modulus 18% low and 21% (29 cases); index 1% high and 3% (34 cases); dielectric constant κ 3% low and 37% (76 cases); Tauc gap 13% low and 23% (31 cases, and 1 with no value). Over amorphous materials of all sorts, they were 1% high and 2% for 50 bond lengths, and 1% high and 13% for 53 coordination numbers. No formation energy or thermal conductivity was compared.", "properties": {"density": {"bar": "met", "least_change_taken_as_resolved": "12%"}, "Young's modulus": {"bar": "missed, with an error in a change of 21% (23% among films), against a bar of 11% and 64% for predicting no change", "least_change_taken_as_resolved": "26%"}, "refractive index": {"bar": "missed, with an error in a change of 4.1% among films, against a bar of 3.5% and 19% for predicting no change", "least_change_taken_as_resolved": "7%"}, "dielectric constant κ": {"bar": "missed, with an error in a change of 37% (45% among films), against a bar of 15% and 90% for predicting no change", "least_change_taken_as_resolved": "57%"}, "Tauc gap": {"bar": "missed, with an error in a change of 23%, against a bar of 9% and 39% for predicting no change", "least_change_taken_as_resolved": "26%"}, "mean bond length": {"bar": "missed, with an error in a change of 2.7% among films, against a bar of 2% and 22% for predicting no change", "least_change_taken_as_resolved": "4%"}, "mean coordination number": {"bar": "missed, with an error in a change of 13% (15% among films), against a bar of 10% and 69% for predicting no change", "least_change_taken_as_resolved": "17%"}}}, "atoms_in_the_cell": {"Hf": 22, "Lu": 7, "O": 68, "Ta": 3, "Zr": 3}, "density_g_per_cm3": 8.886, "youngs_modulus_gpa": 140.581, "mean_coordination": 6.4, "mean_bond_length_angstrom": 2.125, "formation_energy_ev_per_atom": -3.686, "static_dielectric_constant": 15.89, "refractive_index": 2.065, "tauc_gap_ev": 5.325, "bulk_modulus_gpa": 116.242, "shear_modulus_gpa": 54.135, "electronic_dielectric_constant": 4.14, "hse06_gap_between_levels_at_gamma_ev": 5.164, "failures": [], "structure_from_the_learned_potential": {"cubic_cell_side_angstrom": 11.02, "positions_angstrom": {"Hf": [[10.078, 3.348, 1.469], [9.558, 6.272, 10.718], [5.819, 1.732, 5.89], [5.645, 9.552, 3.384], [5.266, 7.931, 7.012], [0.06, 0.481, 2.527], [1.44, 3.979, 3.602], [9.567, 0.531, 10.504], [9.242, 2.932, 8.433], [2.511, 0.012, 7.324], [0.955, 2.775, 6.422], [3.479, 0.965, 0.388], [4.268, 9.469, 9.418], [1.809, 6.758, 5.799], [6.399, 0.626, 9.705], [1.2, 3.61, 9.801], [4.197, 3.006, 8.832], [10.135, 6.654, 3.789], [6.809, 5.19, 7.963], [7.861, 1.169, 3.407], [4.461, 4.881, 5.508], [8.936, 3.673, 5.12]], "Lu": [[2.64, 6.717, 9.443], [8.046, 8.734, 9.059], [9.64, 0.212, 6.307], [4.53, 6.293, 1.913], [6.957, 6.859, 4.302], [1.265, 6.337, 1.499], [8.445, 8.714, 1.741]], "O": [[8.36, 4.781, 9.389], [7.972, 3.835, 7.023], [1.449, 8.559, 1.84], [9.886, 2.39, 6.429], [7.33, 10.382, 2.61], [0.438, 7.43, 10.693], [5.145, 3.795, 7.047], [8.626, 5.547, 4.543], [5.641, 0.718, 3.989], [5.703, 4.441, 9.46], [9.739, 0.306, 3.989], [9.229, 9.301, 7.231], [9.211, 2.866, 3.33], [10.309, 10.007, 1.299], [5.179, 2.119, 10.485], [0.782, 2.428, 2.218], [10.665, 9.994, 9.818], [6.358, 7.859, 2.41], [7.839, 2.128, 10.028], [2.402, 4.796, 5.407], [3.871, 9.434, 7.411], [1.029, 9.514, 7.608], [2.79, 4.952, 2.562], [0.102, 3.747, 8.13], [6.929, 2.342, 1.82], [4.381, 2.925, 4.651], [1.674, 0.038, 0.757], [5.713, 1.515, 7.971], [5.571, 4.527, 1.246], [9.453, 1.351, 1.408], [6.188, 9.823, 8.66], [3.903, 1.949, 2.144], [8.74, 8.039, 3.782], [10.487, 2.48, 10.351], [0.3, 4.841, 0.061], [3.254, 0.261, 9.193], [1.222, 6.964, 3.74], [6.935, 2.998, 4.484], [7.657, 0.867, 5.588], [8.126, 7.605, 10.912], [2.253, 8.7, 5.322], [1.584, 10.76, 3.67], [2.476, 8.919, 10.163], [3.776, 6.702, 6.364], [7.91, 10.472, 10.556], [5.008, 10.623, 10.989], [5.404, 5.266, 3.737], [10.988, 4.262, 5.154], [9.965, 6.998, 1.725], [4.528, 7.498, 8.972], [10.909, 4.885, 2.66], [3.092, 6.537, 0.449], [2.569, 2.312, 7.653], [1.812, 2.264, 4.614], [1.264, 6.813, 7.732], [2.825, 4.612, 9.044], [6.124, 6.029, 6.142], [9.275, 0.911, 8.438], [3.945, 7.861, 3.313], [6.944, 7.22, 8.06], [0.781, 0.778, 6.531], [3.799, 10.266, 2.894], [5.972, 8.685, 5.184], [8.614, 4.619, 0.84], [2.669, 2.497, 10.467], [10.738, 7.383, 5.776], [3.903, 0.6, 5.882], [9.738, 7.224, 8.834]], "Ta": [[10.769, 8.185, 7.521], [0.866, 9.297, 0.08], [2.387, 8.902, 3.482]], "Zr": [[3.355, 1.038, 3.979], [5.482, 3.25, 2.844], [6.938, 3.73, 11.007]]}}, "structure_relaxed_by_dft": {"cubic_cell_side_angstrom": 10.966, "positions_angstrom": {"Hf": [[10.031, 3.34, 1.467], [9.51, 6.21, 10.65], [5.781, 1.753, 5.885], [5.605, 9.546, 3.358], [5.268, 7.921, 6.975], [0.065, 0.488, 2.487], [1.447, 3.953, 3.587], [9.51, 0.499, 10.465], [9.197, 2.895, 8.395], [2.505, 0.016, 7.316], [0.951, 2.775, 6.399], [3.45, 0.928, 0.404], [4.26, 9.401, 9.395], [1.807, 6.713, 5.761], [6.357, 0.611, 9.684], [1.189, 3.565, 9.756], [4.176, 2.976, 8.825], [10.095, 6.641, 3.759], [6.777, 5.176, 7.943], [7.822, 1.176, 3.381], [4.448, 4.867, 5.482], [8.878, 3.662, 5.107]], "Lu": [[2.608, 6.684, 9.387], [8.056, 8.726, 9.021], [9.604, 0.188, 6.242], [4.567, 6.317, 1.906], [6.938, 6.855, 4.28], [1.281, 6.285, 1.482], [8.384, 8.685, 1.677]], "O": [[8.324, 4.728, 9.352], [7.911, 3.804, 6.997], [1.412, 8.524, 1.804], [9.841, 2.378, 6.406], [7.293, 10.35, 2.585], [0.489, 7.325, 10.578], [5.12, 3.768, 7.01], [8.595, 5.529, 4.512], [5.603, 0.713, 3.975], [5.67, 4.395, 9.419], [9.697, 0.305, 3.959], [9.169, 9.218, 7.14], [9.179, 2.856, 3.32], [10.233, 9.98, 1.254], [5.157, 2.09, 10.479], [0.787, 2.424, 2.194], [10.441, 9.762, 9.742], [6.328, 7.84, 2.372], [7.819, 2.083, 9.99], [2.391, 4.745, 5.409], [3.852, 9.391, 7.383], [1.033, 9.478, 7.618], [2.824, 4.942, 2.586], [0.091, 3.743, 8.094], [6.888, 2.338, 1.804], [4.354, 2.921, 4.628], [1.585, 0.054, 0.691], [5.681, 1.518, 7.957], [5.553, 4.528, 1.231], [9.394, 1.351, 1.406], [6.165, 9.779, 8.607], [3.856, 1.953, 2.144], [8.719, 8.037, 3.739], [10.44, 2.433, 10.288], [0.283, 4.784, 0.082], [3.287, 0.281, 9.18], [1.241, 6.951, 3.707], [6.893, 3.002, 4.451], [7.619, 0.898, 5.563], [8.063, 7.529, 10.832], [2.208, 8.686, 5.309], [1.568, 10.709, 3.635], [2.442, 8.904, 10.098], [3.769, 6.698, 6.287], [7.841, 10.403, 10.57], [4.984, 10.529, 0.017], [5.405, 5.264, 3.723], [10.942, 4.251, 5.13], [9.942, 6.976, 1.677], [4.521, 7.449, 8.918], [10.867, 4.87, 2.655], [3.118, 6.542, 0.448], [2.534, 2.297, 7.655], [1.794, 2.241, 4.592], [1.253, 6.764, 7.673], [2.803, 4.587, 9.004], [6.106, 6.016, 6.125], [9.236, 0.859, 8.402], [3.947, 7.865, 3.331], [6.934, 7.196, 8.038], [0.792, 0.769, 6.492], [3.761, 10.237, 2.825], [5.957, 8.686, 5.155], [8.568, 4.6, 0.853], [2.676, 2.485, 10.439], [10.69, 7.341, 5.731], [3.892, 0.623, 5.881], [9.688, 7.128, 8.769]], "Ta": [[10.718, 8.134, 7.494], [0.812, 9.211, 0.051], [2.35, 8.86, 3.464]], "Zr": [[3.341, 1.036, 3.969], [5.431, 3.254, 2.825], [6.902, 3.693, 10.965]]}}, "run_times": ["melt and quench on the learned potential PET-MAD-S 1.6 (with VASP's single points, to correct its pressure), 6 runs (97 to 103 atoms): 6,961 to 12,573 s each on 4 vCPUs (AMD EPYC).", "r²SCAN+rVV10 relaxation in VASP, 6 runs (97 to 103 atoms): 1,513 to 3,397 s each on 16 vCPUs (AMD EPYC, Intel Xeon).", "r²SCAN response to a field in VASP, 4 runs (97 to 103 atoms): 2,583 to 4,233 s each on 16 vCPUs (AMD EPYC).", "r²SCAN+rVV10 force constants in VASP, 4 runs (97 to 103 atoms): 841 to 1,704 s each on 16 vCPUs (AMD EPYC).", "r²SCAN+rVV10 elastic constants in VASP, 6 runs (97 to 103 atoms): 1,277 to 2,294 s each on 16 vCPUs (AMD EPYC, Intel Xeon).", "HSE06 levels in VASP, 4 runs (97 to 103 atoms): 451 to 642 s each on 16 vCPUs (AMD EPYC, Intel Xeon).", "r²SCAN optical spectrum in VASP, 4 runs (97 to 103 atoms): 885 to 1,385 s each on 16 vCPUs (AMD EPYC, Intel Xeon)."]}